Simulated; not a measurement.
{"title": "Dissociative adsorption, on W(110), with half a layer of O in threefold hollows (2×1): HfCl₄ dissociates at its bond to Cl", "sort": "dissociative adsorption", "process": "Steps of this sort occur in chemical vapour and atomic layer deposition. These molecules and this surface are one of many combinations that were calculated for comparison, and need not be a working process.", "equation": "HfCl₄ → HfCl₃* + Cl*", "notation": "A star marks what is bound to the surface.", "surface": "W(110), with half a layer of O in threefold hollows (2×1)", "molecules": ["HfCl₄, hafnium tetrachloride"], "series": [{"series": "on several surfaces: HfCl₄ dissociates at its bond to Cl", "what_changes": "the surface", "here": "W(110), with half a layer of O in threefold hollows (2×1)"}, {"series": "on W(110), with half a layer of O in threefold hollows (2×1): MCl₄ dissociates at its bond to Cl", "what_changes": "the central atom M", "here": "Hf"}, {"series": "on W(110), with half a layer of O in threefold hollows (2×1): HfL₄ dissociates at its bond to L", "what_changes": "the ligand L", "here": "Cl"}], "method": {"slab": "The slab was cut from the bulk crystal, with 4 atomic layers. The lowest 2 are held at the bulk's places. The cell has r²SCAN+rVV10's own lattice constants. For this record DFT relaxed all but the 32 held atoms of the slab's 72 (W₆₄O₈), in a periodic cell of 10.95 by 10.95 Å at 109° (1.13 nm²) that is 25 Å high.", "dft": "Plane-wave PAW DFT in our DFT code, with a cutoff of 540 eV (around which the plane waves fade out), a 3×3 mesh of k-points centred on Γ, Gaussian smearing of 0.2 eV and a dipole correction. Each gas is one molecule in a box, at the same cutoff. Structures were converged on r²SCAN+rVV10's own forces, to 0.03 eV/Å unless a doubt says otherwise, by our optimiser, in which a learned potential only chooses the next point. Each energy is then a single point with a search for lower electronic states, magnetic ones included. The values in rev-vdW-DF2 and RPBE are such single points on r²SCAN+rVV10's structures, and not those methods' own minima or saddles. RPBE has no dispersion term, so can put a state that dispersion binds, as it does a large adsorbed molecule, far too high.", "search": "Paths were searched with the potential PET-MAD (PET-MAD-S 1.6, learned from r²SCAN without spin), with D3(BJ) added. From 18 choices of reacting atoms it relaxed 198 poses with the bonds half made, tried to climb from 32 of them to saddles, and drove the bonds from 20 other starts, and found 32 paths, repeats included. The choices were of these sorts: with the molecule's Hf brought to an O atom bonded to three W, and its Cl to a W atom bonded to one O and ten W; with the molecule's Hf brought to an O atom bonded to three W, and its Cl to a W atom bonded to two O and ten W; over one W atom; with the molecule's Hf brought to a W atom bonded to one O and ten W, and its Cl to a W atom bonded to one O and ten W; with the molecule's Hf brought to a W atom bonded to two O and ten W, and its Cl to a W atom bonded to one O and ten W; with the molecule's Hf brought to a W atom bonded to one O and ten W, and its Cl to a W atom bonded to two O and ten W; with only the ligand brought to a W atom bonded to one O and ten W. A second learned potential made 157 further searches for saddles and relaxed 200 poses of the adsorbed gas. 10 of the lowest paths were then tried in DFT. The record gives one that runs downhill from the gas if there is one, and otherwise the lowest, preferring those without side reactions. Each saddle has a negative curvature in DFT, and was followed down on both sides. A lower path, or another reaction altogether, may exist. Any barrier between the gas and the path's start wasn't searched for in DFT.", "zero_point_terms": "They are harmonic, from the vibrations of 9 atoms at and around the reacting bonds, with all the others held. Each is for r²SCAN+rVV10's own states, and needn't suit a method whose value is between others.", "warnings": "The optimiser's points go through the program's interface for dynamics, which can warn of a trajectory's energy whenever the search jumps to an unrelated structure. A real change of electronic state at a given structure shows against its single point, and is then listed as a doubt."}, "known_errors": ["This sort of step missed our check against measurements. Against 10 barriers from the gas to the dissociation of H₂, CH₄ and NH₃ on elemental metals, derived from experiments, r²SCAN+rVV10 was off by 0.34 eV on average (55% of their mean size), and too low in 9. Of 24 differences over 0.3 eV between those cases, r²SCAN+rVV10 had the right sign in 24, and was off by 0.26 eV (35%) on average. Most of the references are for a rigid face, where ours relaxes. That of H₂ on Ru is on the way in from the gas, where ours is a later saddle. No precursor was checked.", "In 97 random steps of this kind, searched with one potential, a second search with twice the tries found a path more than 0.1 eV lower, or one with no barrier, in 16, where barriers averaged 0.9 eV. Three slower ones hadn't ended, and neither search can find a mechanism that wasn't among its routes.", "On our structures, mostly of non-metals, VASP's single points repeated 133 of r²SCAN+rVV10's barriers to 0.008 eV on average (1% of their mean size), and 159 reaction energies to 0.012 eV (1%). A finer k-mesh moved such values by under 0.01 eV on average (under 1%), and by 0.17 eV at most.", "Energies are electronic ones, extrapolated to no smearing, with no zero-point, thermal or entropy terms and no spin–orbit coupling. They hold for this slab and coverage, and the slab's size wasn't varied for this case."], "reacting_bonds": {"site_and_mechanism": "with the molecule's Hf brought to an O atom bonded to three W, and its Cl to a W atom bonded to two O and ten W", "bonds_to_break": ["Hf73–Cl74"], "pairs_that_the_search_drew_together": ["Hf73–O72", "Cl74–W64"]}, "outcome": "One saddle was found on the path.", "values": [{"quantity": "barrier", "definition": "The energy of the saddle less that of the path's start.", "eV": {"r²SCAN+rVV10": 0.02, "rev-vdW-DF2": 0.03, "RPBE": 0.12}, "agreement": "The slab's 2 methods with dispersion span 0.01 eV.", "zero_point_term_to_add_eV": {"r²SCAN+rVV10": 0.0}}, {"quantity": "saddle's energy from the gas", "definition": "The energy of the saddle less that of the reactants apart. It's negative where the saddle lies below the gas's level.", "eV": {"r²SCAN+rVV10": -2.16, "rev-vdW-DF2": -1.73, "RPBE": 0.2}, "agreement": "The slab's 2 methods with dispersion agree on the sign, and span 0.43 eV, or 20% of r²SCAN+rVV10's value. RPBE, without dispersion, has the opposite sign to r²SCAN+rVV10.", "zero_point_term_to_add_eV": {"r²SCAN+rVV10": 0.02}}, {"quantity": "reverse barrier", "definition": "The energy of the saddle less that of the path's end.", "eV": {"r²SCAN+rVV10": 0.19, "rev-vdW-DF2": 0.15, "RPBE": 0.04}, "agreement": "The slab's 2 methods with dispersion span 0.04 eV, or 21% of r²SCAN+rVV10's value.", "zero_point_term_to_add_eV": {"r²SCAN+rVV10": 0.0}}, {"quantity": "largest rise", "definition": "Each method's own largest rise from one state to a later one, between the reactants and the products, among the states that it calculated. In r²SCAN+rVV10 it's from the path's start to the saddle.", "eV": {"r²SCAN+rVV10": 0.02, "rev-vdW-DF2": 0.03, "RPBE": 0.2}, "agreement": "The slab's 2 methods with dispersion span 0.01 eV.", "zero_point_term_to_add_eV": {"r²SCAN+rVV10": 0.0}}, {"quantity": "adsorption energy", "definition": "The energy of the path's start less that of the reactants apart. It's negative where the gas binds, before it reacts. Only places near the reacting sites were searched.", "eV": {"r²SCAN+rVV10": -2.17, "rev-vdW-DF2": -1.76, "RPBE": 0.08}, "agreement": "The slab's 2 methods with dispersion agree on the sign, and span 0.41 eV, or 19% of r²SCAN+rVV10's value. RPBE, without dispersion, has the opposite sign to r²SCAN+rVV10.", "zero_point_term_to_add_eV": {"r²SCAN+rVV10": 0.03}}, {"quantity": "reaction energy", "definition": "The energy of the path's end less that of the reactants apart. It's negative where the step releases energy. The product is the minimum in which this path ends, and may not be the lowest.", "eV": {"r²SCAN+rVV10": -2.35, "rev-vdW-DF2": -1.88, "RPBE": 0.16}, "agreement": "The slab's 2 methods with dispersion agree on the sign, and span 0.47 eV, or 20% of r²SCAN+rVV10's value. RPBE, without dispersion, has the opposite sign to r²SCAN+rVV10.", "zero_point_term_to_add_eV": {"r²SCAN+rVV10": 0.03}}, {"quantity": "reaction energy to the lowest product found", "definition": "The same equation's energy, to the lowest product of a separate search over sites and conformers, which a learned potential proposed and DFT relaxed. No path to that product was calculated. This case's series take this value. Its route or site, before it relaxed: with only the ligand brought to a W atom bonded to one O and ten W. In it Hf73 is bonded to O66, O67, Cl74, Cl76, Cl77, W55, W51 and W50; Cl75 is bonded to W60, W56 and W57.", "eV": {"r²SCAN+rVV10": -2.55, "rev-vdW-DF2": -2.11, "RPBE": -0.17}, "agreement": "The slab's 2 methods with dispersion agree on the sign, and span 0.44 eV, or 17% of r²SCAN+rVV10's value. RPBE, without dispersion, has the same sign as r²SCAN+rVV10."}], "rate_constants": {"about": "log₁₀ of rates in s⁻¹ over one saddle at one site, by harmonic transition-state theory. Each takes its method's energies, and r²SCAN+rVV10's quantum vibrations of the atoms that the zero-point terms cover, with those under 50 cm⁻¹ raised to that. The spread is that of the methods with dispersion. It isn't the whole error, since tunnelling, other paths, anharmonic motion and the other atoms' entropy are left out. None is given where a barrier is too low for the theory, or from a molecule that the method binds by under 3kT. They haven't been checked against measurements, and aren't rates of growth or etching.", "tables": [{"of": "Backwards from the path's end over the saddle.", "rates": [{"celsius": 100, "log10_per_second": {"r²SCAN+rVV10": 9.8, "rev-vdW-DF2": 10.3, "RPBE": 11.8}, "spread_in_decades": 0.5}, {"celsius": 200, "log10_per_second": {"r²SCAN+rVV10": 10.3, "rev-vdW-DF2": 10.7, "RPBE": 11.9}, "spread_in_decades": 0.4}, {"celsius": 300, "log10_per_second": {"r²SCAN+rVV10": 10.7, "rev-vdW-DF2": 11.0, "RPBE": 12.0}, "spread_in_decades": 0.3}, {"celsius": 400, "log10_per_second": {"r²SCAN+rVV10": 10.9, "rev-vdW-DF2": 11.2, "RPBE": 12.0}, "spread_in_decades": 0.3}]}]}, "states": {"about": "All of these are r²SCAN+rVV10's, unless a key names another method. An atom's number is its place in the cell, and a bonded neighbour is any atom within about 1.3 times the sum of the covalent radii, which at a saddle can be a mere contact. Energies count from the surface before the step, with any arriving gas far away. An imaginary wavenumber is from DFT's curvature along a direction that the optimiser's model gave, so its size is a lower limit. Where a molecule has no bound empty level, its LUMO is a state of its box. A d band's centre is taken from 10 eV below the Fermi level to 5 eV above. The dipole is the whole cell's, and is positive where its positive end is on top.", "in_order": [{"state": "the surface before the step", "is": "a minimum", "bonded_neighbours_Å": {"W64": "O72 2.05, O71 2.07, 10 W at 2.63 to 3.19", "O72": "W60 2.04, W64 2.05, W61 2.07"}, "bader_charges_e": {"W64": 0.64, "O72": -1.14}, "work_function_eV": 5.13, "d_band_centres_from_the_fermi_level_eV": {"W64": -0.48}, "dipole_e_Å": 0.0}, {"state": "the arriving gas", "is": "a molecule of HfCl₄", "lengths_Å": {"Hf73–Cl74": 2.3}, "bonded_neighbours_Å": {"Hf73": "Cl75 2.30, Cl74 2.30, Cl76 2.30, Cl77 2.30", "Cl74": "Hf73 2.30"}, "bader_charges_e": {"Hf73": 2.39, "Cl74": -0.6}, "homo_lumo_gap_eV": {"r²SCAN+rVV10": 5.88}}, {"state": "the path's start", "is": "a minimum", "energy_eV": -2.17, "lengths_Å": {"Hf73–Cl74": 2.39, "Hf73–O72": 2.08, "Cl74–W64": 3.48}, "bonded_neighbours_Å": {"W64": "O72 2.07, O71 2.12, 10 W at 2.60 to 3.24, Hf73 3.19", "O72": "W64 2.07, W61 2.11, W60 2.22, Hf73 2.08", "Hf73": "O72 2.08, O71 2.13, Cl77 2.34, Cl74 2.39, Cl76 2.52, Cl75 2.71, W60 3.17, W64 3.19, W59 3.34", "Cl74": "Hf73 2.39"}, "bader_charges_e": {"W64": 0.53, "O72": -1.25, "Hf73": 2.45, "Cl74": -0.63, "sum over the atoms from the gas": -0.02}, "work_function_eV": 5.69, "dipole_e_Å": -0.37, "other_bonds_since_the_reactants": "W56–Cl75, W59–Hf73, W59–Cl76, W60–Hf73, W60–Cl75, W64–Hf73 and O71–Hf73 formed"}, {"state": "the saddle", "is": "a saddle", "energy_eV": -2.16, "lengths_Å": {"Hf73–Cl74": 2.5, "Hf73–O72": 2.08, "Cl74–W64": 3.09}, "imaginary_wavenumber_per_cm": 32, "bonded_neighbours_Å": {"W64": "O72 2.07, O71 2.14, 10 W at 2.58 to 3.28, Hf73 3.12", "O72": "W64 2.07, W61 2.10, W60 2.21, Hf73 2.08", "Hf73": "O72 2.08, O71 2.09, Cl77 2.34, Cl74 2.50, Cl76 2.53, Cl75 2.61, W64 3.12, W60 3.14, W59 3.31", "Cl74": "Hf73 2.50"}, "bader_charges_e": {"W64": 0.54, "O72": -1.25, "Hf73": 2.44, "Cl74": -0.64, "sum over the atoms from the gas": -0.04}, "work_function_eV": 5.57, "dipole_e_Å": -0.29, "other_bonds_since_the_reactants": "W56–Cl75, W59–Hf73, W59–Cl76, W60–Hf73, W60–Cl75 and O71–Hf73 formed"}, {"state": "the path's end", "is": "a minimum", "energy_eV": -2.35, "lengths_Å": {"Hf73–Cl74": 3.53, "Hf73–O72": 2.06, "Cl74–W64": 2.72}, "bonded_neighbours_Å": {"W64": "O72 2.08, O71 2.16, 10 W at 2.65 to 3.28, Cl74 2.72, Hf73 3.11", "O72": "Hf73 2.06, W64 2.08, W61 2.13, W60 2.22", "Hf73": "O71 2.01, O72 2.06, Cl77 2.33, Cl76 2.45, Cl75 2.50, W60 2.99, W64 3.11, W59 3.18", "Cl74": "W52 2.49, W49 2.66, W64 2.72"}, "bader_charges_e": {"W64": 0.57, "O72": -1.25, "Hf73": 2.41, "Cl74": -0.57, "sum over the atoms from the gas": -0.03}, "work_function_eV": 5.08, "dipole_e_Å": 0.02, "other_bonds_since_the_reactants": "W49–Cl74, W52–Cl74, W59–Hf73, W59–Cl76, W60–Hf73, W60–Cl75, W64–Hf73 and O71–Hf73 formed, and W59–O71 parted"}]}, "structures": {"about": "Positions in Å of the reacting groups and the atoms that hold them, with the vacuum along +z. The slab is periodic in its plane, so two bonded atoms may be printed a cell apart. The minima and saddles are r²SCAN+rVV10's.", "the path's start": "W49 3.55 5.24 12.66; W52 4.47 2.67 12.65; W56 -3.64 2.55 12.72; W59 -0.16 0.06 12.81; W60 -1.02 2.63 12.69; W61 0.92 5.14 12.70; W64 1.88 2.58 12.66; O71 1.51 0.95 13.96; O72 0.56 3.49 13.98; Hf73 0.41 2.02 15.45; Cl74 2.63 2.65 16.06; Cl75 -2.08 2.98 14.97; Cl76 -0.65 -0.26 15.29; Cl77 -0.29 2.21 17.68", "the saddle": "W49 3.56 5.25 12.65; W52 4.47 2.67 12.67; W56 -3.65 2.55 12.72; W59 -0.17 0.05 12.80; W60 -1.04 2.63 12.70; W61 0.92 5.14 12.69; W64 1.89 2.59 12.68; O71 1.49 0.91 13.94; O72 0.55 3.51 13.96; Hf73 0.46 2.01 15.39; Cl74 2.83 2.77 15.62; Cl75 -1.97 2.91 15.08; Cl76 -0.65 -0.25 15.30; Cl77 0.18 2.17 17.70", "the path's end": "W49 3.53 5.26 12.70; W52 4.50 2.63 12.70; W56 -3.63 2.54 12.68; W59 -0.18 0.03 12.76; W60 -1.03 2.63 12.69; W61 0.88 5.16 12.69; W64 1.85 2.60 12.68; O71 1.65 1.00 14.11; O72 0.53 3.52 14.00; Hf73 0.30 1.92 15.28; Cl74 3.38 3.54 14.73; Cl75 -2.02 2.83 15.18; Cl76 -0.65 -0.34 15.33; Cl77 1.01 2.44 17.43"}, "run_times": ["search for the step's paths with the learned potential PET-MAD and D3(BJ) (77 atoms): 1,394 s on 16 vCPUs (Intel Xeon).", "first guesses at the step's saddles with the learned potential PET-MAD and D3(BJ) (77 atoms): 180 s on 16 vCPUs (Intel Xeon).", "searches for saddles and their ends with a learned potential, and not DFT, 3 runs (77 atoms): 16 to 127 s each on one shared H100.", "turning groups about their bonds, with no energies: 3 s on 4 vCPUs (AMD EPYC).", "relaxations with a learned potential, and not DFT, 2 runs (77 atoms): 30 to 44 s each on one shared H100.", "checks of the proposed structures with the learned potential PET-MAD and D3(BJ), 2 runs (77 atoms): 20 to 76 s each on 8 vCPUs (AMD EPYC).", "r²SCAN+rVV10 relaxation in our DFT code, with the learned potential PET-MAD choosing the steps, 9 runs (72 to 77 atoms): 141 to 529 s each on 16 vCPUs (AMD EPYC, Intel Xeon).", "r²SCAN+rVV10 single point in our DFT code, with a search for lower electronic states, 12 runs (72 to 77 atoms): 600 to 1,727 s each on 16 vCPUs (AMD EPYC, Intel Xeon).", "r²SCAN+rVV10 relaxation of a molecule in our DFT code, with the learned potential PET-MAD choosing the steps (5 atoms): 17 s on 8 vCPUs (AMD EPYC).", "r²SCAN+rVV10 single point of a molecule in our DFT code, with a search for lower electronic states (5 atoms): 31 s on 8 vCPUs (AMD EPYC).", "r²SCAN+rVV10 search for saddles and their ends in our DFT code, with the learned potential PET-MAD choosing the steps (77 atoms): 26,930 s on 16 vCPUs (Intel Xeon).", "search for the lowest product with the learned potential PET-MAD and D3(BJ) (77 atoms): 222 s on 16 vCPUs (AMD EPYC).", "rev-vdW-DF2 single point in our DFT code, with a search for lower electronic states, 2 runs (72 to 77 atoms): 497 to 612 s each on 16 vCPUs (Intel Xeon).", "RPBE single point in our DFT code, with a search for lower electronic states, 2 runs (72 to 77 atoms): 303 to 446 s each on 16 vCPUs (Intel Xeon).", "rev-vdW-DF2 single point of a molecule in our DFT code, with a search for lower electronic states (5 atoms): 22 s on 8 vCPUs (AMD EPYC).", "RPBE single point of a molecule in our DFT code, with a search for lower electronic states (5 atoms): 8 s on 8 vCPUs (AMD EPYC).", "rev-vdW-DF2 single points on 3 structures in our DFT code, with a search for lower electronic states (77 atoms): 913 s on 16 vCPUs (AMD EPYC).", "RPBE single points on 3 structures in our DFT code, with a search for lower electronic states (77 atoms): 1,134 s on 16 vCPUs (Intel Xeon).", "r²SCAN+rVV10 force constants by finite differences in our DFT code, 4 runs (72 to 77 atoms): 951 to 4,980 s each on 16 vCPUs (AMD EPYC, Intel Xeon).", "r²SCAN+rVV10 force constants by finite differences in our DFT code (5 atoms): 82 s on 8 vCPUs (AMD EPYC)."]}